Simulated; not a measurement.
{"formula": "CaFeCoAs2", "space_group": "I-4m2", "property": "plasma frequency and Fermi velocity", "method": {"name": "r²SCAN", "program": "The DFT code and BoltzTraP2 26.3.1", "known_error": "In our tests on 28 metals, its plasma frequencies missed the measured ones by 13% in the median and were mostly too high, most of all in the magnets Fe and FeSn, at 1.7 and 2.6 times the measured."}, "notes": ["BoltzTraP2 interpolated the bands from 207 irreducible k-points. The sums over the Fermi surface are at 300 K, without spin–orbit coupling, averaged over magnetic domains. The plasma frequency is Drude's, unscreened. All electrons are taken to have one mean free path λ, which isn't calculated. Correlations that make electrons heavier are left out.", "These are the figures of the magnetic order that is given, and can change much with that order.", "The remaining notes are on the crystal's structure and ground state.", "r²SCAN puts the magnetic metals Cr, Fe and Co too low in energy beside many of their compounds, so one that has been made can seem unstable, most of all where that element is among its competing phases.", "r²SCAN can give a metal moments that are too large, or that the real one lacks, and can choose the wrong order."], "structure": {"cell": {"a": 3.948, "c": 11.302}, "sites": [["Ca", "2a", 0, 0, 0], ["Fe", "2c", 0, 0.5, 0.25], ["Co", "2d", 0, 0.5, 0.75], ["As", "4e", 0, 0, 0.3643]], "relaxed_in": "r²SCAN", "starting_structure": "a calculated one from the Alexandria database"}, "values": {"plasma_frequency_eV": 2.46, "rms_fermi_velocity_1e5_m_per_s": 2.89, "resistivity_times_mean_free_path_1e-16_ohm_m2": 26.0, "lowest_plasma_frequency_eV": 2.31, "highest_plasma_frequency_eV": 2.75, "resistivity_times_mean_free_path_along_best_axis_1e-16_ohm_m2": 23.7, "resistivity_times_mean_free_path_along_worst_axis_1e-16_ohm_m2": 27.3}, "ground_state": {"method": "r²SCAN", "program": "dft", "energy_above_hull_meV_per_atom": 98, "magnetic_order": "antiferromagnetic"}, "notes_on_the_results": {"notes": ["The plasma frequency is 2.31 eV in the ab plane and 2.75 along c, with a root mean square of 2.46. On their own k-mesh, these sums have 0.49 states per eV and atom at the Fermi level.", "The resistivity times λ is 27.3 × 10⁻¹⁶ Ω m² in the ab plane and 23.7 along c, with a harmonic mean of 26.0."]}, "run_times": {"this_property": ["r²SCAN single point with band energies, 3 runs (10 atoms, 560 k-points, spin-polarised): from 31 s (bands at 84 k-points) to 58 s (bands at 320 k-points) on 16 vCPUs (AMD EPYC), summing to 2.3 min.", "BoltzTraP2, band interpolation and Boltzmann transport, 2 runs (10 atoms, 10 bands): 4 s (84 irreducible k-points) and 4 s (207 irreducible k-points) on 4 vCPUs (Intel Xeon).", "Together these used 37 vCPU-minutes."]}}